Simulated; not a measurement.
{"formula": "SrAuIn", "space_group": "P-6m2", "property": "orbital make-up of the electronic states", "method": {"name": "r²SCAN, with Löwdin's projections of the states", "program": "our DFT code", "known_error": "In our tests on 61 crystals, our DFT code and VASP agreed within 0.05 eV on a centre and 1 point on a share nine times in ten, but another choice of orbitals often changes a share by 10 to 60% of itself, and typically moves a centre by 0.1 eV, or by 0.3 for an early metal's d and 0.7 for a metal's p."}, "notes": ["Our DFT code projects the states on free atoms' orbitals, made orthogonal by Löwdin's method, and our own script averages over energy, so counts and shares are approximate.", "A shell's centre is the mean energy of the middle 80% of its filled states, over all its element's atoms, and its marks are the means around their 10% and 90% points. Its count includes its share of the bonds, so a formally empty shell has one too.", "Energies are from the Fermi level, and states are counted down to −12 eV, or −17 for In 5s and In 5p. A shell may have gaps between its marks, so its centre is a mean and needn't be a level. Weight in a distant band can pull a mark far out, and the centre too.", "Densities of states are of both spins, and are converged to about 5%, except beside narrow peaks and in dips. Those at the Fermi level are averaged over about 0.1 eV, so beside a steep edge they take in its tail.", "The rest of the states lies in shells that aren't named, such as most elements' outer s, or in no orbital, as between the atoms. Most metals' empty p shells aren't projected on, so their neighbours' counts and shares take in part of that weight.", "The empty d shell of Sr is projected on for the shares, and not for the counts.", "The d shell of Sr is wide enough to take in part of the neighbours' states, so its weight at the Fermi level can be too high.", "These states are calculated without spin–orbit coupling, which would split Au 5d and In 5p."], "caution": "The crystal's structure or ground state is in some doubt; see the notes after the results.", "values": {"filled_shells": {"Au 5d": {"electrons_per_atom": 9.7, "centre_eV": -4.48, "lower_mark_eV": -5.1, "upper_mark_eV": -3.8}, "In 5s": {"electrons_per_atom": 1.6, "centre_eV": -5.41, "lower_mark_eV": -7.2, "upper_mark_eV": -1.8}, "In 5p": {"electrons_per_atom": 2.7, "centre_eV": -1.86, "lower_mark_eV": -4.9, "upper_mark_eV": -0.2}}, "states_at_the_fermi_level_per_eV_per_atom": 0.52, "mean_states_per_eV_per_atom_in_ranges_from_the_fermi_level": {"−1.5 to 0 eV": 0.48, "−0.3 to 0 eV": 0.58, "0 to 0.3 eV": 0.46, "0 to 1.5 eV": 0.44}, "shares_at_the_fermi_level_percent": {"In 5p": 59, "Sr 4d": 25, "Au 5d": 5, "In 5s": 3, "the rest": 8}, "states_at_the_fermi_level_per_eV_per_atom_of_its_element": {"Sr 4d": 0.38, "Au 5d": 0.077, "In 5s": 0.048, "In 5p": 0.92}}, "structure": {"cell": {"a": 4.831, "c": 4.105}, "sites": [["Sr", "1a", 0, 0, 0], ["Au", "1d", "1/3", "2/3", 0.5], ["In", "1f", "2/3", "1/3", 0.5]], "relaxed_in": "r²SCAN", "starting_structure": "a calculated one from the Alexandria database"}, "ground_state": {"method": "r²SCAN", "program": "our DFT code", "energy_above_hull_meV_per_atom": 34, "magnetic_order": "none"}, "notes_on_the_results": {"notes": ["Within 1.5 eV of the Fermi level the density of states, per eV and atom and averaged over about 0.1 eV, is highest (0.65) at −0.45 eV. Within 1.5 eV of the Fermi level it is lowest (0.22) at the lower end of that range.", "The remaining notes are on the crystal's structure and ground state.", "The crystal lies 34 meV per atom above another structure of this formula, one from the Materials Project in space group Pnma."]}, "run_times": {"this_property": ["Our DFT code, r²SCAN single point with density of states, 2 runs (3 atoms, 9×9×9 k-mesh, 16×16×16 k-mesh for the density of states): 36 to 42 s each on 4 vCPUs (Intel Xeon).", "Of these, the runs added for the analysis of the shells (methods run: r²SCAN) used 2.4 vCPU-minutes.", "Of these, the runs added for the analysis of the Fermi level (methods run: r²SCAN) used 2.8 vCPU-minutes.", "A calculation may also rest on runs that weren't added for it."]}}